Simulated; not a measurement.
{"formula": "Pt2Ge3", "space_group": "Pnma", "property": "Bader charges", "method": {"name": "r²SCAN, with Bader's analysis of the density", "program": "our DFT code", "known_error": "In our tests on over 100 crystals, our DFT code's and VASP's mean charges of an element differed by 0.01 e in the median, and by about 0.3 e at most, in perchlorates, where our DFT code's match a calculation with all the electrons."}, "notes": ["Sites are numbered by element in the order of the structure's list, and are given only where an element's atoms differ by 0.05 e or more.", "A Bader charge is not an oxidation state: in a salt it's usually smaller, and in an alloy it also counts how the atoms share the space.", "Our own script averages the atoms' charges, and gives any maximum of the density on a bond between two like atoms of a non-metal or metalloid to those atoms.", "Electrons between the atoms, as in an electride, count as an atom's unless the density has a maximum there.", "The values leave out spin–orbit coupling."], "values": {"mean_charges_e": {"Pt": -0.78, "Ge": 0.52}, "charges_of_unlike_sites_e": {"Pt1": -0.74, "Pt2": -0.83, "Ge1": 0.6, "Ge2": 0.52, "Ge3": 0.45}, "mean_basin_volumes_Å3": {"Pt": 20.4, "Ge": 15.7}}, "structure": {"cell": {"a": 16.409, "b": 3.452, "c": 6.213}, "sites": [["Pt", "4c", 0.0066, 0.25, 0.1964], ["Pt", "4c", 0.3295, 0.25, 0.2077], ["Ge", "4c", 0.0707, 0.25, 0.562], ["Ge", "4c", 0.2682, 0.25, 0.8402], ["Ge", "4c", 0.3883, 0.25, 0.5885]], "relaxed_in": "r²SCAN", "starting_structure": "a calculated one from the Materials Project"}, "ground_state": {"method": "r²SCAN", "program": "our DFT code", "energy_above_hull_meV_per_atom": 0, "magnetic_order": "none"}, "notes_on_the_results": {"notes": ["The remaining notes are on the crystal's structure and ground state.", "An estimate puts this formula's other structure higher. It rests on a stored DFT result in ABINIT's r²SCAN, shifted by a fit to the scale of our DFT code's r²SCAN. Only the shift depends on a structure that a learned potential relaxed."]}, "run_times": {"this_property": ["Our DFT code, r²SCAN single point with Bader charges (20 atoms, 294 k-points): 22 s on 16 vCPUs (AMD EPYC)."]}}